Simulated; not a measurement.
{"material": "amorphous Al₆₅Si₃₅ oxynitride with 20% N", "family": "silicate glasses and oxynitrides", "design": {"base": "Si", "second": "Al", "second_percent": 65, "third": null, "third_percent": 0, "fourth": null, "fourth_percent": 0, "nitrogen": 20}, "nominal_atomic_percent": {"Al": 25.77, "N": 12.07, "O": 48.29, "Si": 13.87}, "method": "One cell of this glass, which learned potentials quenched from the melt and DFT then relaxed. One cell's values scatter about the glass's. Springs kept the hot anions from pairing. So fast a quench leaves more disorder than a real glass has, and the composition may really crystallise or unmix. VASP then calculated the cells in r²SCAN+rVV10 at one k-point, without spin. A learned potential proposes how the ions follow a strain or a field, and directions in which it slides are pinned. That can leave one cell's modulus a fifth too high. The moduli are Voigt's averages, an upper bound. Neighbours are counted within 1.32 times the cation's usual distance to its three nearest anions, and their means are over the cations. The mean bond length averages each kind of bond's median. The formation energy is from the elements' crystals and molecules, with no correction. The electrons' responses are plain r²SCAN's. The spectrum is of independent electrons on a finer mesh, with the empty bands raised by HSE06's shift. Tauc's line is fitted where α is 30,000 to 200,000 per cm, and no gap is given where it ends well below the cells' lowest transitions. The index is at 633 nm, from ε∞ in a finite field, with that spectrum's dispersion.", "check_against_measurements": {"summary": "Against measurements on dense films and bulk glasses of oxides and oxynitrides, this method's mean error, and its root-mean-square error in a change, were: density 1% low and 5% (45 cases); Young's modulus 18% low and 21% (29 cases); index 1% high and 3% (34 cases); dielectric constant κ 3% low and 37% (76 cases); Tauc gap 13% low and 23% (31 cases, and 1 with no value). Over amorphous materials of all sorts, they were 1% high and 2% for 50 bond lengths, and 1% high and 13% for 53 coordination numbers. No formation energy or thermal conductivity was compared.", "properties": {"density": {"bar": "met", "least_change_taken_as_resolved": "12%"}, "Young's modulus": {"bar": "missed, with an error in a change of 21% (23% among films), against a bar of 11% and 64% for predicting no change", "least_change_taken_as_resolved": "26%"}, "refractive index": {"bar": "missed, with an error in a change of 4.1% among films, against a bar of 3.5% and 19% for predicting no change", "least_change_taken_as_resolved": "7%"}, "dielectric constant κ": {"bar": "missed, with an error in a change of 37% (45% among films), against a bar of 15% and 90% for predicting no change", "least_change_taken_as_resolved": "45%"}, "Tauc gap": {"bar": "missed, with an error in a change of 23%, against a bar of 9% and 39% for predicting no change", "least_change_taken_as_resolved": "26%"}, "mean bond length": {"bar": "missed, with an error in a change of 2.7% among films, against a bar of 2% and 22% for predicting no change", "least_change_taken_as_resolved": "4%"}, "mean coordination number": {"bar": "missed, with an error in a change of 13% (15% among films), against a bar of 10% and 69% for predicting no change", "least_change_taken_as_resolved": "17%"}}}, "atoms_in_the_cell": {"Al": 26, "N": 12, "O": 49, "Si": 14}, "density_g_per_cm3": 3.13, "youngs_modulus_gpa": 157.029, "mean_coordination": 4.575, "mean_bond_length_angstrom": 1.796, "formation_energy_ev_per_atom": -2.708, "static_dielectric_constant": 8.77, "refractive_index": 1.736, "tauc_gap_ev": 5.723, "bulk_modulus_gpa": 111.58, "shear_modulus_gpa": 62.045, "electronic_dielectric_constant": 2.963, "hse06_gap_between_levels_at_gamma_ev": 5.164, "failures": [], "structure_from_the_learned_potential": {"cubic_cell_side_angstrom": 10.315, "positions_angstrom": {"Al": [[5.708, 9.244, 6.053], [1.334, 5.2, 5.1], [2.838, 3.986, 10.26], [10.112, 4.69, 0.995], [8.368, 8.956, 7.322], [5.318, 8.977, 8.556], [4.696, 0.038, 0.481], [0.688, 2.066, 1.69], [4.987, 5.267, 2.24], [8.186, 1.067, 5.768], [5.247, 8.543, 3.05], [7.787, 4.162, 7.324], [7.808, 9.373, 3.888], [9.797, 10.303, 9.934], [6.035, 6.393, 7.448], [8.154, 2.755, 0.937], [9.569, 7.369, 1.036], [2.529, 1.099, 9.637], [0.874, 7.365, 6.706], [3.338, 6.198, 7.736], [4.541, 7.069, 0.152], [0.564, 0.074, 6.81], [6.895, 5.085, 4.432], [2.918, 8.269, 2.222], [2.697, 9.326, 7.787], [4.762, 3.294, 7.815]], "N": [[3.847, 2.512, 6.372], [6.642, 8.316, 7.412], [1.506, 8.983, 6.037], [9.25, 8.436, 3.083], [1.608, 9.171, 3.085], [3.626, 8.047, 4.078], [7.782, 7.109, 0.818], [3.243, 2.774, 8.918], [4.794, 2.013, 3.529], [1.95, 0.72, 7.815], [10.283, 6.289, 9.941], [1.897, 7.743, 8.312]], "O": [[6.79, 2.144, 1.779], [10.128, 1.243, 5.698], [7.577, 0.92, 4.012], [10.085, 6.086, 2.255], [8.502, 9.552, 5.617], [9.963, 0.687, 2.289], [9.594, 3.151, 1.823], [6.727, 4.992, 2.277], [0.325, 6.682, 4.881], [1.113, 3.068, 7.04], [6.778, 9.25, 2.23], [9.466, 7.357, 7.451], [3.493, 9.857, 9.554], [2.774, 5.466, 4.201], [3.146, 0.352, 4.845], [9.432, 4.685, 7.78], [4.305, 9.39, 7.129], [2.582, 7.394, 0.672], [8.569, 2.848, 6.34], [4.657, 7.064, 1.974], [6.836, 5.204, 6.255], [8.346, 1.768, 9.777], [4.362, 6.743, 6.263], [2.657, 5.532, 9.418], [4.761, 5.007, 7.89], [5.843, 0.594, 9.383], [0.244, 3.888, 4.808], [2.109, 2.207, 2.721], [8.246, 4.478, 0.32], [4.2, 9.519, 1.972], [5.689, 0.679, 5.661], [0.897, 1.099, 0.083], [3.873, 3.951, 1.606], [7.494, 5.918, 8.603], [5.675, 8.659, 0.049], [8.156, 6.235, 4.166], [5.204, 5.67, 4.031], [0.158, 8.91, 0.806], [1.275, 3.779, 0.657], [8.18, 9.571, 10.231], [6.544, 2.93, 8.178], [6.26, 8.616, 4.491], [5.532, 5.561, 0.264], [6.997, 3.358, 4.27], [9.805, 9.846, 8.158], [7.639, 0.627, 7.468], [3.764, 1.509, 0.876], [4.558, 7.291, 8.727], [1.843, 5.805, 6.682]], "Si": [[0.129, 9.493, 2.43], [7.099, 1.431, 8.753], [6.554, 2.118, 3.38], [7.192, 8.662, 0.763], [3.635, 2.371, 2.297], [2.402, 9.232, 4.598], [10.203, 2.888, 5.992], [7.104, 5.576, 0.788], [9.522, 6.842, 3.7], [1.643, 6.851, 9.689], [2.492, 2.277, 7.394], [9.152, 6.094, 8.498], [3.932, 6.473, 4.724], [4.333, 1.426, 5.14]]}}, "structure_relaxed_by_dft": {"cubic_cell_side_angstrom": 10.279, "positions_angstrom": {"Al": [[5.707, 9.22, 6.04], [1.327, 5.163, 5.094], [2.839, 3.966, 10.234], [10.081, 4.674, 1.0], [8.34, 8.933, 7.306], [5.285, 8.95, 8.532], [4.675, 0.045, 0.481], [0.688, 2.075, 1.696], [4.981, 5.246, 2.222], [8.116, 1.066, 5.741], [5.23, 8.511, 3.044], [7.74, 4.163, 7.323], [7.79, 9.33, 3.864], [9.753, 0.012, 9.893], [5.995, 6.376, 7.41], [8.135, 2.738, 0.934], [9.539, 7.354, 1.056], [2.51, 1.1, 9.591], [0.867, 7.331, 6.68], [3.327, 6.176, 7.714], [4.507, 7.032, 0.148], [0.546, 0.077, 6.77], [6.877, 5.061, 4.408], [2.917, 8.237, 2.223], [2.68, 9.295, 7.748], [4.741, 3.284, 7.794]], "N": [[3.837, 2.527, 6.337], [6.622, 8.279, 7.398], [1.498, 8.95, 6.015], [9.228, 8.394, 3.048], [1.609, 9.155, 3.07], [3.611, 8.011, 4.066], [7.762, 7.082, 0.788], [3.227, 2.766, 8.88], [4.785, 2.0, 3.515], [1.937, 0.727, 7.776], [10.248, 6.253, 9.915], [1.894, 7.707, 8.278]], "O": [[6.755, 2.116, 1.739], [10.074, 1.246, 5.664], [7.556, 0.904, 3.97], [10.065, 6.059, 2.259], [8.474, 9.513, 5.592], [9.913, 0.696, 2.276], [9.553, 3.152, 1.842], [6.726, 4.972, 2.264], [0.329, 6.659, 4.882], [1.103, 3.072, 6.993], [6.762, 9.205, 2.225], [9.43, 7.325, 7.433], [3.482, 9.823, 9.509], [2.761, 5.423, 4.185], [3.152, 0.355, 4.84], [9.412, 4.656, 7.747], [4.29, 9.363, 7.093], [2.569, 7.39, 0.672], [8.505, 2.837, 6.332], [4.631, 7.035, 1.969], [6.802, 5.184, 6.223], [8.348, 1.752, 9.736], [4.35, 6.717, 6.241], [2.667, 5.523, 9.414], [4.743, 4.99, 7.867], [5.821, 0.586, 9.357], [0.201, 3.888, 4.775], [2.096, 2.197, 2.745], [8.23, 4.45, 0.3], [4.189, 9.501, 1.975], [5.704, 0.697, 5.655], [0.891, 1.107, 0.09], [3.861, 3.938, 1.611], [7.462, 5.855, 8.562], [5.64, 8.618, 0.054], [8.12, 6.23, 4.163], [5.191, 5.638, 4.012], [0.161, 8.887, 0.785], [1.277, 3.762, 0.672], [8.143, 9.55, 10.186], [6.517, 2.916, 8.173], [6.238, 8.587, 4.482], [5.507, 5.529, 0.264], [6.99, 3.337, 4.239], [9.78, 9.808, 8.131], [7.616, 0.608, 7.448], [3.739, 1.516, 0.87], [4.542, 7.264, 8.69], [1.843, 5.771, 6.669]], "Si": [[0.136, 9.471, 2.412], [7.081, 1.419, 8.728], [6.535, 2.101, 3.348], [7.161, 8.63, 0.749], [3.618, 2.361, 2.301], [2.397, 9.208, 4.584], [10.134, 2.888, 5.967], [7.088, 5.549, 0.764], [9.495, 6.817, 3.695], [1.631, 6.834, 9.662], [2.48, 2.278, 7.354], [9.127, 6.06, 8.478], [3.917, 6.437, 4.703], [4.334, 1.434, 5.126]]}}, "run_times": ["melt and quench on the learned potential PET-MAD-S 1.6, 6 runs (101 to 103 atoms): 6,941 to 7,217 s each on 4 vCPUs (AMD EPYC).", "r²SCAN+rVV10 relaxation in VASP, 6 runs (101 to 103 atoms): 163 to 253 s each on 16 vCPUs (AMD EPYC, Intel Xeon).", "r²SCAN response to a field in VASP, 4 runs (101 to 103 atoms): 486 to 743 s each on 16 vCPUs (AMD EPYC, Intel Xeon).", "r²SCAN+rVV10 force constants in VASP, 4 runs (101 to 103 atoms): 448 to 539 s each on 16 vCPUs (AMD EPYC, Intel Xeon).", "r²SCAN+rVV10 elastic constants in VASP, 6 runs (101 to 103 atoms): 481 to 776 s each on 16 vCPUs (AMD EPYC, Intel Xeon).", "HSE06 levels in VASP, 4 runs (101 to 103 atoms): 79 to 143 s each on 16 vCPUs (AMD EPYC, Intel Xeon).", "r²SCAN optical spectrum in VASP, 4 runs (101 to 103 atoms): 279 to 535 s each on 16 vCPUs (AMD EPYC, Intel Xeon)."]}